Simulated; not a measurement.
{"formula": "PdIn2", "space_group": "I4/mcm", "property": "optical response and colour of a metal", "method": {"name": "r²SCAN", "program": "dft", "known_error": "In our tests on 21 metals, its reflectance near 633 nm missed the measured one by 4 percentage points in the median, but by 19 to 28 in copper, TiN and AuAl₂, and in an earlier test by 38 in VN."}, "notes": ["The spectrum is that of independent particles, without local fields or spin–orbit coupling. The free electrons' damping isn't calculated, but taken as 0.1 eV. The transitions between bands are smeared by 0.1 eV, and their lifetimes, which would smooth peaks and dips, are left out.", "A reflectance is a flat surface's at normal incidence, and the colour is that of its mirror reflection in daylight. They and ε are means over polarisations. The film is free-standing and has that mean ε, and the sunlight is AM1.5G. The sphere is far smaller than the wavelength, and a value for a range is a mean over photon energy. The dip is the lowest clear local minimum from 390 to 750 nm, and its place is only rough.", "The lowest plasmon is taken as the first energy at which ε₁ rises through zero with an ε₂ under 2, or under 5 if that zero is sharp. The strongest peak of energy loss can lie far higher. Over 8 eV ε₁ often grazes zero, so the plasmon can be many eV wide, and another zero could have counted. Its energy hasn't been tested against measurement."], "values": {"unscreened_plasma_energy_of_free_electrons_eV": 6.65, "least_unscreened_plasma_energy_over_polarisations_eV": 5.82, "polarisation_of_plasmon_and_onset": "across c", "lowest_plasmon_eV": 12.26, "interband_onset_eV": null, "reflectance_percent": {"450 nm": 62, "550 nm": 57, "633 nm": 70, "650 nm": 72}, "permittivity_at_633_nm": {"ε1": -13, "ε2": 11}, "dip_in_reflectance": {"wavelength_nm": 530, "reflectance_percent": 56}, "interband_ε2": {"0.5 eV": 98, "0.75 eV": 61, "1 eV": 42, "1.25 eV": 27, "1.5 eV": 19, "2 eV": 10, "3 eV": 11, "5 eV": 5.1}, "plasmonic_quality_−ε1/ε2_at_633_nm": 1.2, "colour_CIELAB": {"L*": 82, "a*": 7, "b*": -2, "C*": 7}, "sunlight_absorbed_by_an_opaque_piece_percent": 26, "daylight_through_a_10_nm_film_percent": 32, "width_of_hyperbolic_range_eV": 0.0, "absorption_of_a_small_sphere_in_water_um2_per_um3": {"400 to 700 nm": 17, "700 to 1350 nm": 2.9}, "mean_interband_ε2_from_800_to_2500_nm": 44}, "structure": {"cell": {"a": 6.568, "c": 5.702}, "sites": [["Pd", "4a", 0, 0, 0.25], ["In", "8h", 0.167, 0.667, 0]], "relaxed_in": "r²SCAN", "starting_structure": "a calculated one from the Alexandria database"}, "ground_state": {"method": "r²SCAN", "program": "dft", "energy_above_hull_meV_per_atom": 54, "magnetic_order": "none"}, "notes_on_the_results": {"notes": ["The free electrons' plasma energy is 6.65 eV (7.0 across c and 5.8 along c). The plasmon is given for light polarised across c, where the crystal conducts best. With the transitions between bands, the lowest plasmon lies at 12.26 eV, where that polarisation's ε₁ rises through zero and ε₂, with the free electrons' part, is 0.67.", "Up to 8 eV, the mean ε₂ of the transitions between bands has a local peak of 17 at 2.5 eV. For light polarised across c, the ε₂ of the transitions between bands is already over 1 at 0.3 eV, the lowest energy that is looked at, so no onset is given. A clear window, in which it stays under 1 just above the plasmon, is looked for only where the plasmon lies under 5 eV.", "At 633 nm, by axis, ε is −18 + 13i across c and −4.1 + 7.9i along c. Depending on the polarisation, it reflects 78% across c and 52% along c, a contrast of 26 points.", "The absorption of a small sphere of it in water has no strong, clear peak between 0.5 and 5 eV, but rises to 104 μm² per μm³ by 5 eV. The sphere's plasmon needs ε₁ near −3.5 and a small ε₂.", "From 2.09 eV to 2.49 eV, ε₁ is negative for one polarisation and positive for another. But to count as hyperbolic it has to be larger in size than ε₂ in both, and no such range is 0.05 eV wide. Within that stretch it comes nearest at 2.24 eV, where ε is −9.7 + 11i across c and 5.6 + 11i along c.", "The remaining notes are on the crystal's structure and ground state.", "The crystal's relaxation began in space group Fmmm with 6 atoms in the primitive cell, and ended within 0.03 Å of the higher symmetry of space group I4/mcm.", "Another structure of this formula, one built by analogy with a form of PtIn₂, in space group Fm-3m, lies 44 meV per atom below the crystal."]}, "run_times": {"this_property": ["r²SCAN single point with independent-particle optics (6 atoms, 8×8×8 k-mesh, 92 bands, k·p interpolation between the k-points): 2.0 min on 4 vCPUs (Intel Xeon)."]}}